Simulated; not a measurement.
{"film": "amorphous In–Si oxide (In:Si = 14:1)", "defect": "one H in an oxygen vacancy", "method": "Plane-wave PAW DFT in our DFT code, at the one k-point (¼, ¼, ¼) and at the film's own fixed lattice. r²SCAN found the structures, with the middle of a smooth cutoff at 330 eV in the searches and then at 540 eV. HSE06, DD-PBE0 and HISS are single points at those structures, at 510 eV. DD-PBE0 has 1/ε∞ = 0.252 of exact exchange, by the film's calculated ε∞, and HISS is a double range-separated hybrid. An even number of electrons was relaxed without spin, and then tested for a lower magnetic state in r²SCAN, but in the hybrids only at saddles with a narrow gap. \"HSE06, relaxed\" is no single point, but has each structure converged again in HSE06. At each charge DFT relaxed starting structures about the site, and for a full shell that stayed there a learned potential proposed more. The lowest form at the site was taken, which needn't be the lowest in the cell. Where hops were searched, it then settled, step by step, into any lower minimum that it reaches with its electrons kept, either over less than 0.2 eV or, if that minimum is no hop away, by a way no higher than its lowest hop. Values are for the settled form unless they say otherwise. Only forms with the H on metal were searched, and a hydroxyl beside trapped electrons may lie lower, as one did by 1.1 eV in r²SCAN in a cell of amorphous SnO₂. Further electrons count as the defect's if a metal within 4.2 Å of the H has a good share of them, so their trap may be a new bond beside it. Some starts at −1 moved metals, an O or the H by 1 to 3 Å to make room for one, and how fast such a form arises is unknown. The learned potential followed up only the first round of those starts, and only where that gave a new or lower form. A formation energy has the Fermi level at the conduction edge, counts O from ½O₂ and H from ½H₂ at rest, and has Kumagai and Oba's correction for a charge's images. A level (q/q′) is the Fermi level at which those charges tie. Levels are counted from the same method's conduction edge in the perfect cell, with its atoms at rest, so a negative one is in the gap and a positive one in the band. A hop moves an O or H by over 1.5 Å to another site, or changes what an H is bonded to. It keeps any trapped electrons at every minimum and saddle on its way, and in r²SCAN has a barrier back of at least 0.15 eV. Its barrier is r²SCAN's highest saddle over the start, with no zero-point energy or correction for images. Where it has several, those within 0.1 eV of that one were tested too, and some lower ones, as where its prefactor is large. Its rate adds the waiting time over any of them that lengthens the wait by a quarter or more in some method. An untested one may still be the slowest. A rate is along that one way, and counts no time in any minimum but the start. A hop's end may fall further. A single hop may be undone, so these aren't the activation energies of diffusion. Rates are from harmonic transition-state theory with quantum modes and no thermal expansion, times Skodje and Truhlar's tunnelling factor for a parabolic barrier. A prefactor is one saddle's rate divided by exp(−barrier/kT), so it includes the zero-point energy, which the barrier leaves out. Every method's rate has r²SCAN's prefactor, in which any other mode within 15 cm⁻¹ of zero counts as 15. A site that has no such form, as one that traps nothing, has no value. A hop is a site's lowest of its sort in r²SCAN, even where the defect would sooner ionise. A site has no value where none of that sort was converged, and may have none where its search suggests a lower one, so those that have one needn't be typical. Nor has it one in a method in which the hop is shallow, with a filled level at its start or a counted saddle over the conduction edge or within 0.3 eV of it. Two sites of a cell that give the same values, as where they lead to one form, count once. Each quantity is over the sites that have it in all the methods shown, and a method that lacks over a fifth of its sites isn't shown. Sites are grouped by the metals about the vacant site, the hydroxyl's O or the hydride, and for a level about the O that was taken out.", "film's_making": "The film is modelled by 6 cubic and periodic cells of 152 atoms, with no surface and no hydrogen of their own. They're fully oxidised (In at +3, Si at +4), so no cation dopes them, and they have no carriers. A learned potential cooled each from a melt, at 30 K/ps from 1,900 to 700 K, at no pressure. Its cations began mixed at random, and cells so small can't show whether they would separate. 1 more of this film's cells was dropped for beginning to crystallise. r²SCAN relaxed the cells to zero pressure, though a cube keeps a shear stress, mostly of 1 to 2 GPa, and aged them: it put a vacancy (neutral, and +2) or a proton at each O, or a hydride beside each metal atom, relaxed, undid that and relaxed again, and kept forms that were over 0.04 eV lower with no O–O or metal–metal bond. A wider search can still find lower ones. A sputtered or ALD film isn't made so, and its structure may differ.", "known_errors": {"levels": "A random sample of defects was repeated, across some tens of amorphous oxides of In or Sn with various other cations. At the same structures, 34 r²SCAN levels differed in VASP by 0.03 eV, and 70 formation energies by 0.05 (root mean squares; 2 and 4% of the gap). From each method's conduction edge, 136 levels lay on average 0.53 eV higher in r²SCAN than in the RPA with G₀W₀'s edge, and 0.38 higher in HSE06 (20 and 14% of G₀W₀'s gap). DD-PBE0's and HISS's differed from the RPA's by 2 and 4% of it (root mean squares), though their gaps are 19 and 23% wider. None of those was a one-electron level, or that of a hydroxyl's own search. The following tests are of the same methods in amorphous In–Ga–Zn oxides, and not in this film. At 34 sites r²SCAN's search was repeated with twice the effort and another seed. Of their 60 forms, 49 kept their energy within 0.05 eV. Seven came out lower, by up to 0.4 eV (about 30% of r²SCAN's gap), and four higher, by up to 0.75. Forms in five compositions were relaxed again in cells eight times as large, in r²SCAN at the lower cutoff and with no new search. Some bare vacancies then gave their electrons to the band, and fell by 0.4 to 1.5 eV (30% of r²SCAN's gap or more), so the small cell can hold forms that a film wouldn't. They were all three neutral ones whose filled level lay within 0.3 eV of the conduction edge, three of 13 from there to 0.7, and seven of nine at +1 within 0.6, but none of 13 deeper forms. With electrons kept at the defect, 39 levels moved by 0.05 eV (root mean square; 4% of that gap), and 81 formation energies by 0.06, but 20 others, in which more than five atoms move over 0.5 Å, by 0.18 (15%). Those tests were made before starts that rearrange the film were added at −1. With about twice the starts, that form's energy then stayed within 0.05 eV at 11 of 16 sites, fell at two, by up to 0.7 eV (about half of r²SCAN's gap), and rose at three, by up to 0.5. In cells eight times as large, 20 forms with two electrons trapped beside one H were relaxed again too. Five of the nine whose filled level lay over r²SCAN's conduction edge or within 0.3 eV of it gave them to the band, but none of 11 deeper ones. With their electrons kept, their levels moved by 0.05 eV (root mean square; 3% of r²SCAN's gap).", "hops": "A random sample of defects was repeated, across some tens of amorphous oxides of In or Sn with various other cations. At the same structures, 55 r²SCAN barriers differed in VASP by 0.04 eV (root mean square; 5% of their mean). Against the RPA at the same structures, 227 barriers differed by 14% of their mean in r²SCAN, 8% in HSE06, 7% in DD-PBE0 and 18% in HISS (root mean squares). On average r²SCAN's were 7% lower, and HISS's 7% higher. The following tests are of the same methods in amorphous In–Ga–Zn oxides, and not in this film. At 34 sites r²SCAN's search was repeated with twice the effort and another seed. Of their 50 lowest barriers, 37 stayed within 0.05 eV. The rest moved by a median of 24%, and three several-fold, mostly as the defect began in another form. At the full cutoff and with opposite finite differences, 12 hops' r²SCAN prefactors moved by 0.08 of a decade (root mean square; 20%), but the harmonic approximation itself wasn't tested. Converged again in cells eight times as large, in r²SCAN at the lower cutoff, 61 barriers moved by 0.10 eV (root mean square; 12% of their mean), and most where the defect rearranges the film widely. Nine more had saddles whose filled level lay over r²SCAN's conduction edge or within 0.3 eV of it, and at least four of those ionised. Even with their electrons kept at the defect, the nine fell by 25% on average (17% in HSE06 at those structures), and two by over 75%."}, "lab_check": {"levels": "Nothing that this method gives for defects in this film has been checked against measurements. Against six measured amorphous oxides with Sn or Mg, HSE06's gaps were on average 31% too narrow, and HISS's and DD-PBE0's 12 and 15% off (root mean squares). What follows is of the same method in oxides of In, Ga and Zn alone. We found no measured thermodynamic level or formation energy of this defect in an amorphous film, so those and their trends with composition are unchecked. In crystalline ZnO, r²SCAN makes H on an O site a shallow donor, as is observed. Five of hydrogen's harmonic wavenumbers in crystalline ZnO and In₂O₃ were 5.3% from measured ones in r²SCAN (root mean square, with the stretches' anharmonicity taken out), which just misses our bar of 5%. This defect's two were 8% low and 5% high. HSE06's gap of amorphous InGaZnO₄ is 21% under measured ones, and DD-PBE0's and HISS's are 8 to 9% over.", "hops": "Nothing that this method gives for defects in this film has been checked against measurements. Against six measured amorphous oxides with Sn or Mg, HSE06's gaps were on average 31% too narrow, and HISS's and DD-PBE0's 12 and 15% off (root mean squares). What follows is of the same method in oxides of In, Ga and Zn alone. We found no measured barrier or rate that is known to be this defect's, so these values are unchecked. Models of films' anneals and transistors' drift that were built on like calculations have missed their tests against measurements."}, "density_g/cm³": 6.66, "sites": "12 in 6 cells, each chosen at random, apart from its cell's others", "mean_gap_eV": {"r²SCAN": 1.12, "HSE06": 2.09, "DD-PBE0": 2.8, "HISS": 3.05, "HSE06, relaxed": 2.16}, "sites_that_trap_no_further_electrons_in_r²SCAN,_which_alone_searched_them": 0, "other_sites_by_their_stable_charge_at_the_conduction_edge,_before_any_hop": {"r²SCAN": {"+1": 12}, "HSE06": {"+1": 12}, "DD-PBE0": {"+1": 12}, "HISS": {"+1": 12}, "HSE06, relaxed": {"+1": 12}}, "sites_whose_lowest_way_out_found_in_r²SCAN_is_to_ionise,_by_charge": {"+1": 5}, "the level (+1/−1) from the conduction edge, in eV": {"sites": 12, "mean": {"r²SCAN": 1.27, "HSE06": 1.12, "DD-PBE0": 0.82, "HISS": 0.82, "HSE06, relaxed": 1.08}, "standard_deviation": {"r²SCAN": 0.4, "HSE06": 0.39, "DD-PBE0": 0.4, "HISS": 0.41, "HSE06, relaxed": 0.4}, "least": {"r²SCAN": 0.82, "HSE06": 0.66, "DD-PBE0": 0.35, "HISS": 0.32, "HSE06, relaxed": 0.61}, "most": {"r²SCAN": 2.25, "HSE06": 2.04, "DD-PBE0": 1.74, "HISS": 1.76, "HSE06, relaxed": 2.0}, "HSE06's_mean_by_the_metals": {"In3": "0.93 at 3 sites", "In4": "1.21 at 8 sites"}, "note": "At 2 of the film's sites the form at charge −1 lies over 1 eV above another trap that its search found, and such sites raise the mean. At 11 of those 12 sites it rests on a form that is shallow in r²SCAN, with a filled level over the conduction edge or within 0.3 eV of it, and half or more of such forms ionised in a larger cell of an In–Ga–Zn oxide."}, "the level (+1/−1) from the conduction edge once each charge has made the most downhill of its lowest few hops, if any, in eV": {"sites": 11, "mean": {"r²SCAN": 1.43, "HSE06": 1.3, "DD-PBE0": 0.99, "HISS": 0.94, "HSE06, relaxed": 1.26}, "standard_deviation": {"r²SCAN": 0.43, "HSE06": 0.43, "DD-PBE0": 0.43, "HISS": 0.44, "HSE06, relaxed": 0.43}, "least": {"r²SCAN": 1.07, "HSE06": 0.91, "DD-PBE0": 0.6, "HISS": 0.42, "HSE06, relaxed": 0.87}, "most": {"r²SCAN": 2.48, "HSE06": 2.32, "DD-PBE0": 2.02, "HISS": 1.97, "HSE06, relaxed": 2.27}, "HSE06's_mean_by_the_metals": {"In3": "1.14 at 3 sites", "In4": "1.38 at 7 sites"}, "note": "At 2 of the film's sites the form at charge −1 lies over 1 eV above another trap that its search found, and such sites raise the mean. At 10 of those 11 sites it rests on a form that is shallow in r²SCAN, with a filled level over the conduction edge or within 0.3 eV of it, and half or more of such forms ionised in a larger cell of an In–Ga–Zn oxide."}, "the formation energy at charge +1, in eV": {"sites": 12, "mean": {"r²SCAN": 2.66, "HSE06": 2.62, "DD-PBE0": 2.93, "HISS": 3.26, "HSE06, relaxed": 2.64}, "standard_deviation": {"r²SCAN": 0.47, "HSE06": 0.49, "DD-PBE0": 0.49, "HISS": 0.52, "HSE06, relaxed": 0.5}, "least": {"r²SCAN": 1.98, "HSE06": 1.95, "DD-PBE0": 2.27, "HISS": 2.59, "HSE06, relaxed": 1.97}, "most": {"r²SCAN": 3.75, "HSE06": 3.75, "DD-PBE0": 4.07, "HISS": 4.42, "HSE06, relaxed": 3.79}, "HSE06's_mean_by_the_metals": {"In3": "2.37 at 3 sites", "In4": "2.56 at 8 sites"}}, "the formation energy at charge −1, in eV": {"sites": 12, "mean": {"r²SCAN": 5.21, "HSE06": 4.86, "DD-PBE0": 4.57, "HISS": 4.9, "HSE06, relaxed": 4.8}, "standard_deviation": {"r²SCAN": 0.89, "HSE06": 0.88, "DD-PBE0": 0.89, "HISS": 0.94, "HSE06, relaxed": 0.88}, "least": {"r²SCAN": 4.29, "HSE06": 4.01, "DD-PBE0": 3.71, "HISS": 4.08, "HSE06, relaxed": 3.96}, "most": {"r²SCAN": 7.59, "HSE06": 7.07, "DD-PBE0": 6.8, "HISS": 7.13, "HSE06, relaxed": 7.01}, "HSE06's_mean_by_the_metals": {"In3": "4.24 at 3 sites", "In4": "4.97 at 8 sites"}, "note": "At 2 of the film's sites the form at charge −1 lies over 1 eV above another trap that its search found, and such sites raise the mean. At 11 of those 12 sites it rests on a form that is shallow in r²SCAN, with a filled level over the conduction edge or within 0.3 eV of it, and half or more of such forms ionised in a larger cell of an In–Ga–Zn oxide."}, "the trapped electrons' Kohn–Sham level, where it's the highest filled one, at charge −1, from the conduction edge, in eV": {"sites": 12, "mean": {"r²SCAN": 0.05, "HSE06": -0.42, "DD-PBE0": -1.08, "HISS": -0.9, "HSE06, relaxed": -0.56}, "standard_deviation": {"r²SCAN": 0.28, "HSE06": 0.37, "DD-PBE0": 0.38, "HISS": 0.46, "HSE06, relaxed": 0.31}, "least": {"r²SCAN": -0.56, "HSE06": -1.21, "DD-PBE0": -1.89, "HISS": -1.88, "HSE06, relaxed": -1.28}, "most": {"r²SCAN": 0.41, "HSE06": 0.1, "DD-PBE0": -0.52, "HISS": -0.19, "HSE06, relaxed": -0.09}, "HSE06's_mean_by_the_metals": {"In3": "-0.71 at 3 sites", "In4": "-0.35 at 8 sites"}, "note": "It leaves out any site whose level is buried in the valence band in one of these methods, and so may be too shallow. At 11 of those 12 sites it rests on a form that is shallow in r²SCAN, with a filled level over the conduction edge or within 0.3 eV of it, and half or more of such forms ionised in a larger cell of an In–Ga–Zn oxide."}, "the energy of filling the same site's vacancy from H₂, from charge 0 to +1, for each H and with electrons at the conduction edge, in eV": {"sites": 6, "mean": {"r²SCAN": -0.76, "HSE06": -0.57, "DD-PBE0": -0.27, "HISS": -0.41, "HSE06, relaxed": -0.52}, "standard_deviation": {"r²SCAN": 0.24, "HSE06": 0.26, "DD-PBE0": 0.25, "HISS": 0.27, "HSE06, relaxed": 0.26}, "least": {"r²SCAN": -1.08, "HSE06": -0.9, "DD-PBE0": -0.6, "HISS": -0.72, "HSE06, relaxed": -0.86}, "most": {"r²SCAN": -0.47, "HSE06": -0.26, "DD-PBE0": 0.04, "HISS": 0.0, "HSE06, relaxed": -0.21}}, "the energy of filling the same site's vacancy from H₂, from charge +2 to +1, for each H and with electrons at the conduction edge, in eV": {"sites": 7, "mean": {"r²SCAN": 0.28, "HSE06": 0.15, "DD-PBE0": -0.17, "HISS": -0.34, "HSE06, relaxed": 0.13}, "standard_deviation": {"r²SCAN": 0.27, "HSE06": 0.26, "DD-PBE0": 0.26, "HISS": 0.28, "HSE06, relaxed": 0.25}, "least": {"r²SCAN": 0.0, "HSE06": -0.13, "DD-PBE0": -0.47, "HISS": -0.78, "HSE06, relaxed": -0.15}, "most": {"r²SCAN": 0.81, "HSE06": 0.63, "DD-PBE0": 0.31, "HISS": 0.11, "HSE06, relaxed": 0.6}}, "the barrier of the lowest hop found at charge +1 (from H on metal to a hydroxyl), in eV": {"sites": 9, "mean": {"r²SCAN": 1.05, "HSE06": 1.06, "DD-PBE0": 1.07, "HISS": 1.26, "HSE06, relaxed": 1.07}, "standard_deviation": {"r²SCAN": 0.24, "HSE06": 0.23, "DD-PBE0": 0.23, "HISS": 0.25, "HSE06, relaxed": 0.22}, "least": {"r²SCAN": 0.75, "HSE06": 0.73, "DD-PBE0": 0.74, "HISS": 0.87, "HSE06, relaxed": 0.8}, "most": {"r²SCAN": 1.43, "HSE06": 1.42, "DD-PBE0": 1.43, "HISS": 1.66, "HSE06, relaxed": 1.42}, "HSE06's_mean_by_the_metals": {"In3": "1.02 at 3 sites", "In4": "1.01 at 5 sites"}, "note": "In r²SCAN the defect would probably ionise first at 2 of them."}, "log10 of the rate per second of the lowest hop found at charge +1 (from H on metal to a hydroxyl), at 100 °C": {"sites": 9, "mean": {"r²SCAN": 0.2, "HSE06": 0.0, "DD-PBE0": -0.2, "HISS": -2.6, "HSE06, relaxed": -0.1}, "standard_deviation": {"r²SCAN": 3.5, "HSE06": 3.2, "DD-PBE0": 3.2, "HISS": 3.2, "HSE06, relaxed": 3.1}}, "log10 of the rate per second of the lowest hop found at charge +1 (from H on metal to a hydroxyl), at 250 °C": {"sites": 9, "mean": {"r²SCAN": 3.8, "HSE06": 3.8, "DD-PBE0": 3.6, "HISS": 1.9, "HSE06, relaxed": 3.7}, "standard_deviation": {"r²SCAN": 2.5, "HSE06": 2.3, "DD-PBE0": 2.3, "HISS": 2.3, "HSE06, relaxed": 2.2}}, "log10 of the rate per second of the lowest hop found at charge +1 (from H on metal to a hydroxyl), at 400 °C": {"sites": 9, "mean": {"r²SCAN": 5.9, "HSE06": 5.9, "DD-PBE0": 5.8, "HISS": 4.4, "HSE06, relaxed": 5.8}, "standard_deviation": {"r²SCAN": 2.0, "HSE06": 1.8, "DD-PBE0": 1.8, "HISS": 1.8, "HSE06, relaxed": 1.8}}, "the barrier of the lowest hop found at charge +1 (H moves among the metals), in eV": {"sites": 8, "mean": {"r²SCAN": 1.56, "HSE06": 1.48, "DD-PBE0": 1.49, "HISS": 1.5, "HSE06, relaxed": 1.48}, "standard_deviation": {"r²SCAN": 0.25, "HSE06": 0.28, "DD-PBE0": 0.28, "HISS": 0.34, "HSE06, relaxed": 0.28}, "least": {"r²SCAN": 1.14, "HSE06": 1.0, "DD-PBE0": 1.0, "HISS": 0.91, "HSE06, relaxed": 0.98}, "most": {"r²SCAN": 1.89, "HSE06": 1.75, "DD-PBE0": 1.76, "HISS": 1.87, "HSE06, relaxed": 1.75}, "HSE06's_mean_by_the_metals": {"In3": "1.51 at 3 sites", "In4": "1.46 at 5 sites"}, "note": "In r²SCAN the defect would probably ionise first at 3 of them."}, "log10 of the rate per second of the lowest hop found at charge +1 (H moves among the metals), at 100 °C": {"sites": 8, "mean": {"r²SCAN": -8.4, "HSE06": -7.3, "DD-PBE0": -7.4, "HISS": -7.6, "HSE06, relaxed": -7.3}, "standard_deviation": {"r²SCAN": 3.4, "HSE06": 3.6, "DD-PBE0": 3.6, "HISS": 4.4, "HSE06, relaxed": 3.7}}, "log10 of the rate per second of the lowest hop found at charge +1 (H moves among the metals), at 250 °C": {"sites": 8, "mean": {"r²SCAN": -2.3, "HSE06": -1.5, "DD-PBE0": -1.6, "HISS": -1.7, "HSE06, relaxed": -1.5}, "standard_deviation": {"r²SCAN": 2.4, "HSE06": 2.6, "DD-PBE0": 2.6, "HISS": 3.2, "HSE06, relaxed": 2.6}}, "log10 of the rate per second of the lowest hop found at charge +1 (H moves among the metals), at 400 °C": {"sites": 8, "mean": {"r²SCAN": 1.1, "HSE06": 1.7, "DD-PBE0": 1.6, "HISS": 1.5, "HSE06, relaxed": 1.7}, "standard_deviation": {"r²SCAN": 1.9, "HSE06": 2.0, "DD-PBE0": 2.0, "HISS": 2.4, "HSE06, relaxed": 2.1}}}